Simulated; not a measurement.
{"property": "formation energy and charge levels of a defect in a 2D semiconductor or insulator", "host": "monolayer PtSe₂ (1T)", "formula": "PtSe2", "defect": "Pb on a site of Se", "symbol": "Pb_Se", "series": ["Atoms on a site of Se, in monolayer PtSe₂, with what is put in changing", "Monolayers with Pb on the site of an anion, with the host changing"], "method": "Plane-wave PAW DFT in our DFT code, on a free-standing monolayer that repeats only in its plane, with no symmetry and no vibrations. r²SCAN+rVV10 made 68 rough relaxations in a cell of 36 sites at one k-point, from different sites, remade bonds, random moves and net spins, and from the lowest neutral shapes among 120 relaxations in a learned potential. The search had no starts from the learned potential PET-MAD. In 3,051 other cases its starts gave a neutral form over 0.1 eV (4% of a typical gap) below the other first starts' in 1.0%, and such a form of another defect in 2.4%. That test covered only neutral states. r²SCAN+rVV10 relaxed the lowest few at each charge in the main cell of 75 sites at Γ, and HSE06, which has no dispersion here, relaxed the lowest few of those, and each charge's shape at the next. r²SCAN+rVV10 also tried HSE06's lowest. rev-vdW-DF2 relaxed only r²SCAN+rVV10's lowest, or failing that HSE06's. Each of these three functionals has its own lattice, which is held. Forces were brought under 0.025 eV/Å. The charges from −2 to +2 were tried. The screened hybrid is a single point on HSE06's structure. It is r²SCAN with a share of exact exchange that follows the sheet's calculated screening, from 6% at short range to 100% at long range. Spin–orbit coupling is only in the values that name it, which are single points with any moment along the normal. Each listed charge's lowest state in the main cell was tested by our DFT code's search for lower electronic states. A charged cell is corrected to a lone defect by our own form of the dielectric-slab correction (after Komsa and others, Phys. Rev. X 4, 031044), with r²SCAN+rVV10's static polarisabilities and the far atoms' potentials.", "lab_check_and_known_error": "This kind missed its lab check for levels, sites and ionisation energies, and passed it for the type of doping. The levels were measured by tunnelling in Mo and W dichalcogenides on substrates, while these sheets are free, and are themselves uncertain by 0.1 to 0.35 eV. With spin–orbit shifts added, HSE06's one-electron levels missed 21 measured depths by 0.30 eV on average (14% of the gap, against a mark of 10%), mostly by being shallower, and ordered 87% of clearly different pairs rightly. Its charge transition levels missed 12 by 0.29 eV (15%), the screened hybrid's by 0.27 (14%), and both ordered only 55% rightly. HSE06 had the measured type of doping in 24 of 26 cases, and the site, shape or spin in 10 of 14, some of them measured on thicker crystals, and two hosts' ionisation energies missed by 3% on average. Before doubtful measurements were set aside those were 25 of 29, 10 of 15 and, for three hosts, 6%. No formation energy was checked against a measurement. In r²SCAN+rVV10, and mostly in Mo and W dichalcogenides, a cell about twice as large moved formation energies and levels by 0.02 eV on average (under 1% of the mean energy or gap), though a shallow carrier's can move by 0.2. In that functional VASP repeated 49 formation energies to 0.02 eV on average (0.7% of their mean size), and 99 levels to under 0.01 eV (0.3% of the gap). In 59 cases from across this kind, a search with three times the starts found an HSE06 state that was over 0.1 eV lower (4% of a typical gap) at 10 of 195 charges, by up to 0.85 eV, though at none in a Mo or W dichalcogenide.", "definitions": "A defect counts as named while its guests stay near their sites and no other atom leaves its own by most of a bond. Other defects of the same atoms, such as swaps, weren't searched in full. Charge transition levels are thermodynamic, between the lowest shapes and spins found at each charge, and include the weakly screened energy of charging a sheet in vacuum. Of the band gaps, only the screened hybrid's and G₀W₀'s have that energy too, so a level just beyond another method's edge (a negative depth) can be inside a free sheet's gap. The screened hybrid's depths can be a few tenths of an eV too large, as its gap is mostly wider than G₀W₀'s and lacks spin–orbit coupling. A substrate or a dielectric would narrow the gap, and make donors and acceptors shallower. A carrier spreads over the cell if its mean weight on the outer half of the atoms is over 60% of that on all. A charge that is only such a carrier isn't counted, and a method that doesn't hold a charge has no value for its levels. A defect that is positive at mid-gap acts as a donor, and one that is negative as an acceptor, while a neutral one may still be a deep trap. There two charges are given where a level lies within 0.1 eV, and a neutral defect's spread carrier counts as given up. The screening length is 2π times the in-plane polarisability. One-electron levels are Kohn–Sham eigenvalues above that method's valence band, aligned by the far atoms with no charge correction. They're among the ten bands on either side of the last filled one, less those that spread over the cell. Without spin or spin–orbit coupling each holds two electrons. HSE06's solid reservoirs have r²SCAN+rVV10's cells, which are scaled to its own minimum unless they hold layers, chains or molecules. In a limit that is rich in one of the host's elements, the monolayer sets the other's, and no further compound is considered. A method in which the monolayer is unstable against its elements has no such limits. Heights count from the bent sheet, and nearest atoms are in Å from the defect's middle, with z along the normal. Moments are Hirshfeld's. A small v is a vacancy.", "notes": ["HSE06 suits metals poorly, so its formation energies that rest on metallic Pt are less sure, though the levels don't rest on that. In HSE06, r²SCAN+rVV10 and rev-vdW-DF2 that metal has a cohesion of about 4.9, 6.1 and 5.9 eV an atom.", "Pb_Se(+2) fits the model of its charge poorly, so its correction is less sure.", "Pb_Se(0) ended with other moments in r²SCAN+rVV10 with spin–orbit coupling than it started with.", "Pb_Se(-2) fits the model of its charge poorly, so its correction is less sure.", "In the screened hybrid the charge -2 is stable over less than 0.15 eV, which is within the method's error."], "host_values": {"lattice_constants_Å": {"HSE06": [3.692], "r²SCAN+rVV10": [3.684], "rev-vdW-DF2": [3.719]}, "bonds_in_HSE06_Å": {"Pt–Se": [2.5]}, "band_gap_eV": {"HSE06": 1.98, "screened hybrid": 2.47, "r²SCAN+rVV10": 1.57, "rev-vdW-DF2": 1.3, "r²SCAN+rVV10 with spin–orbit coupling": 1.4, "G₀W₀ from r²SCAN, on HSE06's structure": 2.35}, "valence_band_from_the_vacuum_eV": {"HSE06": -6.13, "screened hybrid": -6.44, "r²SCAN+rVV10": -5.95, "rev-vdW-DF2": -5.86, "r²SCAN+rVV10 with spin–orbit coupling": -5.75}, "static_screening_length_in_r²SCAN+rVV10_Å": 45.9, "formation_energy_eV_per_formula_unit": {"HSE06": -1.55, "r²SCAN+rVV10": -1.06, "rev-vdW-DF2": -0.88}}, "formation_energy_when_neutral_eV": {"from fcc Pb and solid Se (P3_121)": {"HSE06": 1.45, "r²SCAN+rVV10": 1.33, "rev-vdW-DF2": 1.26}, "on the two limits": "They are lower bounds, since a guest's own compounds with the host's elements may form first, which can raise them by several eV.", "Pt-rich, with Pb from fcc Pb": {"HSE06": 0.67, "r²SCAN+rVV10": 0.8, "rev-vdW-DF2": 0.82}, "Se-rich, with Pb from fcc Pb": {"HSE06": 1.45, "r²SCAN+rVV10": 1.33, "rev-vdW-DF2": 1.26}}, "charge_with_the_Fermi_level_at_mid_gap": {"HSE06": "0", "screened hybrid": "0", "r²SCAN+rVV10": "0", "rev-vdW-DF2": "0"}, "charges_stable_within_the_gap": {"HSE06": [1, 0, -1], "screened hybrid": [1, 0, -1, -2]}, "charge_transition_levels": [{"transition": "(+2/+1)", "from_the_vacuum_eV": {"HSE06": -6.43, "screened hybrid": -6.47, "r²SCAN+rVV10": -6.41, "rev-vdW-DF2": -6.36, "r²SCAN+rVV10 with spin–orbit coupling": -6.46}, "above_the_valence_band_eV": {"HSE06": -0.29, "screened hybrid": -0.03, "r²SCAN+rVV10": -0.46, "rev-vdW-DF2": -0.5, "r²SCAN+rVV10 with spin–orbit coupling": -0.71}, "below_the_conduction_band_eV": {"HSE06": 2.27, "screened hybrid": 2.5, "r²SCAN+rVV10": 2.03, "rev-vdW-DF2": 1.8, "r²SCAN+rVV10 with spin–orbit coupling": 2.1}}, {"transition": "(+1/0)", "from_the_vacuum_eV": {"HSE06": -5.73, "screened hybrid": -5.74, "r²SCAN+rVV10": -5.68, "rev-vdW-DF2": -5.62, "r²SCAN+rVV10 with spin–orbit coupling": -5.64}, "above_the_valence_band_eV": {"HSE06": 0.41, "screened hybrid": 0.7, "r²SCAN+rVV10": 0.27, "rev-vdW-DF2": 0.24, "r²SCAN+rVV10 with spin–orbit coupling": 0.11}, "below_the_conduction_band_eV": {"HSE06": 1.57, "screened hybrid": 1.77, "r²SCAN+rVV10": 1.3, "rev-vdW-DF2": 1.06, "r²SCAN+rVV10 with spin–orbit coupling": 1.29}}, {"transition": "(0/-1)", "from_the_vacuum_eV": {"HSE06": -4.8, "screened hybrid": -4.79, "r²SCAN+rVV10": -4.74, "rev-vdW-DF2": -4.78, "r²SCAN+rVV10 with spin–orbit coupling": -4.75}, "above_the_valence_band_eV": {"HSE06": 1.34, "screened hybrid": 1.65, "r²SCAN+rVV10": 1.21, "rev-vdW-DF2": 1.08, "r²SCAN+rVV10 with spin–orbit coupling": 1.0}, "below_the_conduction_band_eV": {"HSE06": 0.64, "screened hybrid": 0.82, "r²SCAN+rVV10": 0.36, "rev-vdW-DF2": 0.22, "r²SCAN+rVV10 with spin–orbit coupling": 0.39}}, {"transition": "(-1/-2)", "from_the_vacuum_eV": {"HSE06": -4.14, "screened hybrid": -4.11, "r²SCAN+rVV10": -4.02, "rev-vdW-DF2": -4.03, "r²SCAN+rVV10 with spin–orbit coupling": -3.92}, "above_the_valence_band_eV": {"HSE06": 2.0, "screened hybrid": 2.34, "r²SCAN+rVV10": 1.93, "rev-vdW-DF2": 1.83, "r²SCAN+rVV10 with spin–orbit coupling": 1.83}, "below_the_conduction_band_eV": {"HSE06": -0.02, "screened hybrid": 0.14, "r²SCAN+rVV10": -0.36, "rev-vdW-DF2": -0.52, "r²SCAN+rVV10 with spin–orbit coupling": -0.43}}], "agreement_of_the_methods": "HSE06, r²SCAN+rVV10 and rev-vdW-DF2 agree on the sign of the formation energy from the elements, and span 0.19 eV, or 13% of the largest. HSE06, screened hybrid, r²SCAN+rVV10 and rev-vdW-DF2 agree on its charge at mid-gap. From the vacuum, the 4 functionals' (+2/+1) levels span 0.11 eV, or 6% of HSE06's gap. From the vacuum, the 4 functionals' (+1/0) levels span 0.12 eV, or 6% of HSE06's gap. From the vacuum, the 4 functionals' (0/-1) levels span 0.06 eV, or 3% of HSE06's gap. From the vacuum, the 4 functionals' (-1/-2) levels span 0.12 eV, or 6% of HSE06's gap.", "states": [{"charge": 2, "method": "HSE06", "net_spin_μB": 0, "structure": "One Pb lies 0.89 Å outwards from a site of Se, with 3 Pt at 3.02 Å.", "Bader_charges_e": ["Pb +0.88"], "one_electron_levels_in_the_gap_eV": {"HSE06": ["1.11 (×2): empty, 56% on Se, 33% on Pt, 10% on Pb"], "r²SCAN+rVV10 with spin–orbit coupling": ["0.42 (×2): empty", "0.69 (×2): empty", "1.20 (×2): empty"]}, "charge_correction_eV": 3.01, "nearest_atoms": ["Pb 0.00 0.00 2.08", "Pt 0.00 -2.01 -0.17", "Pt 1.75 1.01 -0.17", "Pt -1.74 1.01 -0.17", "Se 0.01 2.15 -1.50", "Se 1.87 -1.07 -1.50", "Se -1.86 -1.07 -1.50", "Se -1.76 3.10 1.23", "Se 1.80 -3.06 1.23", "Se 1.77 3.10 1.23", "Se -1.79 -3.06 1.23", "Se -3.56 -0.01 1.23", "Se 3.57 -0.01 1.23"]}, {"charge": 1, "method": "HSE06", "net_spin_μB": 1, "structure": "One Pb lies 0.73 Å outwards and 0.23 Å sideways from a site of Se, with 3 Pt at 2.87 (×2) and 3.09 Å.", "largest_moments_μB": ["Se 0.31", "Se 0.28", "Pt 0.14", "Se -0.13", "Pt 0.13", "Pb 0.07"], "Bader_charges_e": ["Pb +0.83"], "one_electron_levels_in_the_gap_eV": {"HSE06": ["0.35: up, filled, 66% on Se, 27% on Pt, 7% on Pb", "1.15: up, empty, 56% on Se, 34% on Pt, 10% on Pb", "0.04: down, filled, 67% on Se, 18% on Pt, 15% on Pb", "1.16: down, empty, 58% on Se, 33% on Pt, 10% on Pb", "1.20: down, empty, 58% on Se, 30% on Pt, 11% on Pb"], "r²SCAN+rVV10 with spin–orbit coupling": ["0.25: filled", "0.50: empty", "0.64: empty", "0.76: empty"]}, "charge_correction_eV": 0.77, "nearest_atoms": ["Pb 0.00 0.00 1.98", "Pt -1.96 1.16 -0.10", "Pt 1.59 1.21 -0.08", "Pt -0.23 -1.98 -0.07", "Se 1.61 -0.92 -1.36", "Se -2.04 -0.95 -1.39", "Se -0.19 2.28 -1.41", "Se 3.41 0.13 1.28", "Se 1.61 -3.02 1.27", "Se -3.78 0.10 1.27", "Se -1.97 3.26 1.26", "Se 1.63 3.31 1.25", "Se -2.03 -3.05 1.25"], "next_states_found": [{"higher_by_eV": {"HSE06": 0.18}, "net_spin_μB": 3, "structure": "One Pb lies 0.49 Å outwards from a site of Se, with 3 Pt at 2.80 Å."}]}, {"charge": 0, "method": "HSE06", "net_spin_μB": 2, "structure": "One Pb lies 0.61 Å outwards from a site of Se, with 3 Pt at 2.86 Å.", "largest_moments_μB": ["Se 0.30", "Se 0.30", "Se 0.30", "Pt 0.17", "Pt 0.17", "Pt 0.17", "Pb 0.11"], "Bader_charges_e": ["Pb +0.78"], "one_electron_levels_in_the_gap_eV": {"HSE06": ["0.40 (×2): up, filled, 67% on Se, 28% on Pt, 6% on Pb", "0.39: down, filled, 60% on Se, 21% on Pb, 19% on Pt", "1.27 (×2): down, empty, 59% on Se, 30% on Pt, 10% on Pb"], "r²SCAN+rVV10 with spin–orbit coupling": ["0.35: filled", "0.47: filled", "0.71 (×2): empty"]}, "nearest_atoms": ["Pb 0.00 0.00 1.87", "Pt 0.00 -2.11 -0.06", "Pt -1.83 1.06 -0.06", "Pt 1.83 1.06 -0.06", "Se 0.00 2.11 -1.34", "Se 1.83 -1.05 -1.34", "Se -1.83 -1.05 -1.34", "Se -1.83 3.17 1.26", "Se 1.83 -3.16 1.26", "Se 1.83 3.17 1.26", "Se -1.83 -3.16 1.26", "Se -3.66 0.00 1.26", "Se 3.66 0.00 1.26"], "next_states_found": [{"higher_by_eV": {"HSE06": 0.09}, "net_spin_μB": 0, "structure": "One Pb lies 0.59 Å outwards and 0.10 Å sideways from a site of Se, with 3 Pt at 2.77 and 2.90 (×2) Å. Its moments are opposed (a broken-symmetry state), so this isn't a true gap between multiplets."}, {"higher_by_eV": {"HSE06": 0.16}, "net_spin_μB": 0, "structure": "One Pb lies 0.63 Å outwards and 0.21 Å sideways from a site of Se, with 3 Pt at 2.73 and 2.96 (×2) Å."}]}, {"charge": -1, "method": "HSE06", "net_spin_μB": 1, "structure": "One Pb lies 0.52 Å outwards and 0.09 Å sideways from a site of Se, with 3 Pt at 2.74 and 2.85 (×2) Å.", "largest_moments_μB": ["Se 0.23", "Se 0.23", "Pt 0.13", "Pt 0.12"], "Bader_charges_e": ["Pb +0.74"], "one_electron_levels_in_the_gap_eV": {"HSE06": ["0.18: up, filled, 65% on Se, 20% on Pt, 14% on Pb", "0.52: up, filled, 66% on Se, 28% on Pt, 5% on Pb", "0.66: up, filled, 69% on Se, 24% on Pt, 8% on Pb", "0.48: down, filled, 61% on Se, 20% on Pt, 19% on Pb", "0.78: down, filled, 66% on Se, 25% on Pt, 9% on Pb", "1.24: down, empty, 60% on Se, 31% on Pt, 8% on Pb"], "r²SCAN+rVV10 with spin–orbit coupling": ["0.03: filled", "0.11: filled", "0.50: filled", "0.58: filled", "0.61: filled", "0.87: empty"]}, "charge_correction_eV": 0.72, "nearest_atoms": ["Pb 0.00 0.00 1.81", "Pt -1.83 1.19 -0.02", "Pt 1.83 1.19 -0.02", "Pt 0.00 -2.09 0.03", "Se 1.79 -0.96 -1.24", "Se -1.79 -0.96 -1.24", "Se 0.00 2.22 -1.30", "Se 3.65 0.10 1.29", "Se -3.65 0.10 1.29", "Se 1.84 -3.16 1.28", "Se -1.84 -3.16 1.28", "Se 1.84 3.31 1.27", "Se -1.84 3.31 1.27"]}, {"charge": -2, "method": "HSE06", "net_spin_μB": 0, "structure": "One Pb lies 0.44 Å outwards from a site of Se, with 3 Pt at 2.77 Å.", "Bader_charges_e": ["Pb +0.72"], "one_electron_levels_in_the_gap_eV": {"HSE06": ["0.51: filled, 62% on Se, 21% on Pt, 17% on Pb", "0.73 (×2): filled, 70% on Se, 25% on Pt, 6% on Pb"], "r²SCAN+rVV10 with spin–orbit coupling": ["0.26 (×2): filled", "0.63 (×2): filled", "0.74 (×2): filled"]}, "charge_correction_eV": 2.96, "nearest_atoms": ["Pb 0.00 0.00 1.75", "Pt 0.00 -2.17 0.03", "Pt -1.88 1.09 0.03", "Pt 1.88 1.09 0.03", "Se 1.80 -1.04 -1.21", "Se -1.80 -1.04 -1.21", "Se 0.00 2.08 -1.22", "Se -1.87 3.21 1.28", "Se 1.84 -3.23 1.28", "Se 3.72 0.02 1.28", "Se 1.87 3.21 1.28", "Se -1.84 -3.23 1.28", "Se -3.72 0.02 1.28"]}], "lowest_neutral_shapes_of_the_search": [{"method": "r²SCAN+rVV10, roughly, in the small cell", "above_the_lowest_eV": 0.0, "net_spin_μB": 2, "structure": "One Pb lies 0.57 Å outwards from a site of Se, with 3 Pt at 2.83 Å."}, {"method": "r²SCAN+rVV10, roughly, in the small cell", "above_the_lowest_eV": 1.36, "net_spin_μB": 0, "structure": "One Pb lies 0.80 Å outwards and 1.28 Å sideways from a site of Se, with 2 Pt at 2.71 and 3.21 Å and 1 Se at 2.87 Å. From it, that site's other neighbours are 1 Pt at 3.94 Å. Of the host's atoms, these have drawn apart: Pt–Se from 2.51 to 3.67 Å. The sheet bends by 0.1 Å across the cell."}], "run_times": ["r²SCAN+rVV10 single point in our DFT code (36 atoms): 16 s on 4 vCPUs (AMD EPYC).", "r²SCAN+rVV10 rough relaxations of the search, up to eight in turn, in our DFT code, 15 runs (36 atoms): 49 to 700 s each on 4 vCPUs (AMD EPYC 9755).", "relaxations with a learned potential, and not DFT (36 atoms): 9 s on one shared H100.", "r²SCAN+rVV10 single point in our DFT code, 7 runs (75 atoms): 33 to 184 s each on 16 vCPUs (AMD EPYC, AMD EPYC 9755, Intel Xeon 6975P-C).", "r²SCAN+rVV10 relaxation in our DFT code, 10 runs (75 atoms): 104 to 457 s each on 16 vCPUs (AMD EPYC 9755, Intel Xeon 6975P-C).", "HSE06 single point in our DFT code (75 atoms): 15 s on one H200.", "HSE06 relaxation in our DFT code, 12 runs (75 atoms): 11 to 26 s each on one H100.", "HSE06 search for a lower electronic state in our DFT code, 5 runs (75 atoms): 26 to 48 s each on one H100.", "r²SCAN+rVV10 search for a lower electronic state in our DFT code, 6 runs (75 atoms): 352 to 1,791 s each on 16 vCPUs (AMD EPYC 9755).", "screened hybrid single point in our DFT code (75 atoms): 23 s on one H200.", "screened hybrid single point with a search for a lower electronic state in our DFT code, 5 runs (75 atoms): 40 to 89 s each on one H100.", "rev-vdW-DF2 single point in our DFT code (75 atoms): 21 s on 16 vCPUs (AMD EPYC).", "rev-vdW-DF2 relaxation with a search for a lower electronic state in our DFT code, 5 runs (75 atoms): 66 to 298 s each on 16 vCPUs (AMD EPYC 9755).", "r²SCAN+rVV10 spin–orbit single point in our DFT code (75 atoms): 12 s on one H100.", "r²SCAN+rVV10 spin–orbit single point with a search for a lower electronic state in our DFT code, 5 runs (75 atoms): 19 to 106 s each on one H100."]}